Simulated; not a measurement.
{"formula": "ScPdPtCu", "space_group": "I-4m2", "property": "relaxed structure and formation energy", "method": {"name": "r²SCAN", "program": "our DFT code", "known_error": "On alloys and other crystals with few anions or none in our tests, it missed measured formation enthalpies by 0.05 eV per atom and volumes by 1.5% on average. Its competing phases and elements may have used any of our builds. Put on one zero, their energies agreed within 0.13 meV per atom in nine of ten, but about one magnetic run in fifty ended in another state."}, "notes": ["A learned potential took the relaxation's first steps, and DFT finished it. No distortion of lower symmetry was looked for, except any that an order of spins or orbitals brings, so the crystal may be unstable against one.", "The values with spin–orbit coupling rest on a further run, with no atom moved. All the others leave it out. In our tests on six compounds, our DFT code and VASP differed by 0.01 eV per atom on average in the coupling's effect on the formation energy.", "The hull is built from a list of measured and predicted phases of these elements, in the same method. Most of those were relaxed by a learned potential and then loosely by DFT, which in a few left the potential's cell as it was.", "In our tests the cohesive energies of 22 transition metals missed by 0.4 eV per atom on average, and a compound carries its elements' errors in proportion.", "The states at the Fermi level are averaged over about 0.1 eV.", "The formation energy is relative to hcp Sc (ferromagnetic in r²SCAN, unlike the real metal; the moments lower that metal by about 40 meV per Sc atom), fcc Pd (ferromagnetic in r²SCAN, unlike the real metal; the moments lower that metal by about 10 meV per Pd atom), fcc Pt and fcc Cu.", "Our list of phases has no other structure of this formula, so none was compared."], "values": {"formation_energy_eV_per_atom": -0.814, "energy_above_hull_meV_per_atom": 33, "cohesive_energy_eV_per_atom": 5.24, "band_gap_eV": 0.0, "states_at_fermi_level_per_eV_per_atom": 0.28, "unenhanced_sommerfeld_coefficient_mJ_per_K2_per_mol_of_atoms": 0.66, "density_g_per_cm3": 11.19, "volume_Å3_per_atom": 15.21, "magnetic_order": "none", "formation_energy_with_spin_orbit_eV_per_atom": -0.798, "band_gap_with_spin_orbit_eV": 0.0, "states_at_fermi_level_with_spin_orbit_per_eV_per_atom": 0.27, "dimensions_of_bonding": 3, "is_polar": false, "nearest_neighbours_Å": {"Pd–Cu": 2.74, "Sc–Pd": 2.74, "Sc–Pt": 2.74}, "neighbours": {"Sc": "4 Pd at 2.74 Å, 4 Pt at 2.74 Å and 4 Cu at 2.88 Å [cuboctahedron]", "Pd": "4 Sc at 2.74 Å, 4 Cu at 2.74 Å and 4 Pt at 2.88 Å [cuboctahedron]", "Pt": "4 Sc at 2.74 Å, 4 Cu at 2.74 Å and 4 Pd at 2.88 Å [cuboctahedron]", "Cu": "4 Pd at 2.74 Å, 4 Pt at 2.74 Å and 4 Sc at 2.88 Å [cuboctahedron]"}, "lowest_mixture_of_other_formulas": [{"formula": "Sc2Pd5Cu", "space_group": "Pbam", "share_of_atoms": 0.4, "formation_energy_eV_per_atom": -0.832, "structure_is_by_analogy": true}, {"formula": "ScPt2Cu", "space_group": "P4/mmm", "share_of_atoms": 0.4, "formation_energy_eV_per_atom": -0.954, "structure_is_from": "OQMD"}, {"formula": "ScPt", "space_group": "Cmcm", "share_of_atoms": 0.1, "formation_energy_eV_per_atom": -1.32, "structure_is_from": "OQMD"}, {"formula": "Cu", "share_of_atoms": 0.1}], "energy_above_that_mixture_meV_per_atom": 33}, "structure": {"cell": {"a": 4.068, "c": 7.354}, "sites": [["Sc", "2a", 0, 0, 0], ["Pd", "2c", 0, 0.5, 0.25], ["Pt", "2d", 0, 0.5, 0.75], ["Cu", "2b", 0, 0, 0.5]], "relaxed_in": "r²SCAN", "before_relaxation": {"source": "a calculated one from the Alexandria database", "space_group": "I-4m2", "cell": {"a": 4.092, "c": 7.473}, "sites": [["Sc", "2a", 0, 0, 0], ["Pd", "2c", 0, 0.5, 0.25], ["Pt", "2d", 0, 0.5, 0.75], ["Cu", "2b", 0, 0, 0.5]]}}, "notes_on_the_results": {"notes": ["The ScPt in the mixture lies 15 meV per atom below a measured form, which is in space group Pm-3m (COD 1523662).", "No lower state came from starting with parallel spins."]}, "run_times": {"relaxation_and_ground_state": ["The learned potential PET-MAD, first guess at the structure, which DFT may not use (4 atoms): 11 s on 4 vCPUs (AMD EPYC).", "Our DFT code, r²SCAN single point, 4 runs (4 atoms): from 6 s (128 k-points, spin-polarised) to 12 s (576 k-points, spin-polarised, light settings) on 4 vCPUs (AMD EPYC), summing to 33 s.", "Our DFT code, r²SCAN relaxation (4 atoms, 600 k-points, 5 steps): 12 s on 4 vCPUs (AMD EPYC).", "Our DFT code, r²SCAN relaxation (4 atoms, 3,456 k-points, 5 steps): 14 s on 16 vCPUs (AMD EPYC).", "Our DFT code, r²SCAN single point with band energies (4 atoms, 800 k-points, bands at 301 k-points): 20 s on 4 vCPUs (AMD EPYC).", "Our DFT code, r²SCAN single point with density of states (4 atoms, 14×14×14 k-mesh): 21 s on 4 vCPUs (AMD EPYC).", "Our DFT code, r²SCAN+SOC single point with density of states (4 atoms, 14×14×14 k-mesh): 20 s on 16 vCPUs (AMD EPYC).", "Together these used 16 vCPU-minutes."]}}